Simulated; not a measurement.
{"material": "amorphous SiO₂/largely crystalline HfO₂ with an oxide layer of 75% Th and 25% Al", "family": "dipole layers between amorphous silica and largely crystalline hafnia", "design": {"dopant": "Th", "codopant": "Al", "share": 25}, "added_cations_1e14_per_cm2": {"Al": 1.81, "Th": 5.44}, "method": "Learned potentials made this structure. NEP89 quenched the two films, and PET-MAD relaxed them, and then, with every mass set to 25 u, melted the middle of the stack at 5000 K, held it at 3200 K for 4.5 ps, cooled it to 1400 K in 9 ps and then to 100 K, and relaxed it. r²SCAN at 500 eV (PAW, Γ point, dipole correction) then relaxed it for up to 12 steps, towards 0.12 eV/Å. Atoms tagged 0 stayed where the potentials put them, and those tagged 2 moved as one body. The undoped stacks' and crystalline oxides' values were calculated beforehand in the DFT code, with the same PAW files. A threshold shift is the vacuum step of a blank, which is the same stack with a layer of HfO₂, less this stack's.", "check_against_measurements": "This method missed its check: for six elements, differences between mean shifts were 0.32 V off, where 0.25 was allowed and predicting no change gives 0.44. That supports a large change's direction, and not its size. The other quantities are unchecked. Measured with Al alone, in other stacks: +40 mV for each 10¹⁴/cm² (Suarez-Segovia et al., IEEE Electron Device Letters), and +0.12 V for 0.56 nm of its oxide (Zheng et al., IEEE Transactions on Electron Devices, 2022). No measured shift was compared for Th.", "limits": "There is no silicon channel, gate metal or fixed charge, and the layer was put at the interface by hand. The potentials have no explicit long-range electrostatics. PET-MAD's energies favour large dipoles more than r²SCAN's do, so it probably exaggerates differences between layers. The slab's free faces can set its gap. The melt's height is fixed by an assumed volume for each oxide, which the added thickness mostly repeats.", "note": "This is one small glass. Its step scatters from glass to glass by 0.6 to 1.2 V, depending on the layer, so only the mean of many is a prediction. A state's shares are as the DFT code divides it among the atoms, and another division would give other shares.", "zero_of_the_shifts": "The blank only adds HfO₂ to HfO₂, which should shift nothing, yet its vacuum step lies 0.26 ± 0.05 V from that of the stack with no layer, for an unknown cause. So the zero of these shifts is unsure by about that much, and those from the blank were mostly more negative than the measured ones. This layer's mean shift is negative from the blank and positive from the stack with no layer, so the calculation doesn't show which way it moves a threshold.", "threshold_shift_of_all_cells_V": {"mean": -0.252, "standard_error": 0.064, "cells": 127, "mean_from_the_stack_with_no_layer": 0.019}, "r2SCAN": {"vacuum_step_hafnia_less_silica_eV": -1.814, "slab_gap_eV": 4.018, "highest_filled_state_shares": {"O": 0.95, "Si": 0.0, "Hf": 0.04, "Th": 0.01, "Al": 0.0}, "lowest_empty_state_shares": {"O": 0.39, "Si": 0.0, "Hf": 0.61, "Th": 0.0, "Al": 0.0}, "threshold_shift_V": 0.386, "largest_force_left_eV_per_angstrom": 0.107, "dopants": {"Al": {"effective_coordination_number": 4.34, "oxygen_bond_angstrom": 1.787, "share_of_its_oxygens_on_Si": 0.67, "share_of_its_oxygens_on_Hf": 0.56}, "Th": {"effective_coordination_number": 5.64, "oxygen_bond_angstrom": 2.345, "share_of_its_oxygens_on_Si": 0.41, "share_of_its_oxygens_on_Hf": 0.55}}, "Si_O_Si_bridges": 39, "oxygens_on_one_Si": 18, "O_O_bonds": 0}, "structure_from_the_learned_potentials": {"cell_angstrom": [10.5, 10.5, 29.0], "elements": "O Si Si Si O O O Si O O O Si Si O Si O Si Si Si O Si O O Si O O O Si Si O O O O O Si O O Si O O Si O O O O Si O O Si O O O O Si O Si O O O Si Si O O Si O O O O O O O O O O O O O O O Hf O O O Hf O O O Hf O O Hf O Hf O O O O Hf O O O Hf O O Hf O O Hf Hf Hf O O O Hf O Hf O O O O O Hf Hf Hf Hf O O O Hf Hf O O Hf O O O Hf Hf Hf O Hf O O O O Th O Th Th Th Al O O O O Al O O O Th O O Th O O O O", "tags": "00111100000110111001000110100110001110100111110011010100111110001101111012212111111212121221211121122221122121122121221212122111122212221121222111111111111111111111111", "positions_angstrom": [[3.377, 3.662, 5.728], [4.443, 4.417, 6.712], [7.288, 6.746, 8.801], [0.044, 2.54, 16.601], [2.031, 7.787, 14.717], [0.427, 5.803, 11.46], [4.053, 10.207, 8.177], [3.452, 9.07, 7.174], [10.32, 10.194, 5.542], [0.429, 7.787, 6.825], [9.6, 4.135, 7.04], [2.01, 8.702, 13.373], [5.005, 0.121, 9.422], [0.727, 4.237, 5.084], [6.203, 0.903, 14.539], [3.517, 8.678, 12.814], [0.246, 7.353, 11.136], [1.226, 7.245, 8.173], [0.24, 4.218, 8.158], [2.788, 2.019, 12.991], [5.361, 7.169, 6.656], [0.87, 9.965, 7.997], [9.397, 2.346, 5.051], [7.801, 9.593, 9.577], [0.526, 1.354, 9.94], [4.699, 8.564, 6.27], [4.671, 0.321, 14.586], [9.644, 3.925, 5.453], [10.428, 0.563, 8.672], [1.033, 8.362, 12.16], [9.076, 10.428, 9.161], [4.219, 6.012, 6.589], [7.773, 5.666, 7.684], [6.551, 6.678, 5.664], [10.268, 2.59, 10.674], [4.785, 1.738, 9.676], [10.126, 3.754, 9.56], [0.819, 9.331, 6.496], [5.232, 4.282, 10.613], [2.749, 7.837, 8.012], [1.814, 3.294, 5.931], [8.155, 8.082, 9.047], [9.397, 0.778, 13.224], [1.67, 10.246, 13.862], [6.837, 1.351, 13.08], [2.277, 3.301, 12.139], [6.019, 4.172, 6.319], [0.948, 5.666, 8.27], [4.793, 8.447, 11.841], [6.502, 10.292, 8.902], [9.992, 1.498, 7.418], [9.214, 7.563, 11.72], [1.41, 1.772, 5.521], [4.26, 3.302, 9.74], [2.364, 9.515, 6.046], [7.235, 5.285, 6.174], [2.513, 4.596, 13.067], [0.639, 3.091, 11.94], [0.634, 7.781, 9.619], [8.36, 1.984, 12.811], [5.826, 5.67, 11.213], [4.112, 3.984, 8.237], [5.928, 7.349, 8.184], [10.37, 1.303, 5.837], [6.429, 5.499, 12.72], [8.758, 2.309, 11.239], [1.483, 3.366, 7.529], [7.634, 9.726, 11.151], [4.734, 9.658, 10.732], [4.197, 6.374, 15.013], [2.878, 3.319, 10.612], [8.346, 4.826, 5.058], [6.086, 8.07, 15.763], [3.506, 5.29, 22.132], [0.004, 0.039, 22.128], [9.155, 3.776, 19.294], [7.004, 7.817, 21.941], [4.961, 6.584, 20.272], [7.397, 7.149, 17.799], [3.635, 8.524, 19.871], [6.183, 2.118, 15.634], [3.531, 10.44, 19.153], [6.685, 2.888, 17.993], [0.006, 3.816, 23.517], [2.556, 10.416, 16.515], [8.754, 2.522, 23.889], [3.725, 5.047, 17.548], [1.755, 1.153, 22.411], [8.946, 2.38, 16.524], [5.254, 7.775, 23.897], [3.506, 3.815, 23.514], [0.551, 1.816, 18.014], [5.257, 1.152, 22.411], [1.648, 1.253, 20.229], [1.979, 6.501, 20.232], [7.352, 0.195, 17.76], [3.504, 2.564, 21.928], [7.141, 10.453, 19.731], [8.423, 8.896, 19.6], [1.759, 4.962, 23.948], [3.505, 0.037, 22.125], [8.755, 6.408, 22.428], [1.754, 2.522, 23.882], [5.57, 1.323, 20.281], [3.45, 5.306, 19.494], [8.755, 10.219, 23.945], [0.006, 5.292, 22.136], [6.97, 7.208, 19.744], [0.004, 9.072, 23.524], [1.588, 10.472, 18.336], [6.989, 5.175, 19.25], [5.255, 2.521, 23.883], [10.498, 2.567, 21.93], [6.192, 6.343, 14.655], [5.256, 4.961, 23.947], [10.323, 7.903, 19.567], [10.496, 7.819, 21.942], [8.752, 7.776, 23.903], [3.556, 7.78, 18.046], [7.004, 2.565, 21.929], [4.849, 3.79, 19.968], [8.754, 1.155, 22.414], [6.859, 3.336, 19.934], [5.257, 6.404, 22.425], [7.006, 3.814, 23.516], [5.724, 8.972, 19.776], [10.003, 6.845, 17.88], [3.952, 2.251, 17.846], [2.919, 1.337, 14.833], [3.505, 9.07, 23.52], [7.007, 5.29, 22.133], [1.756, 10.217, 23.942], [0.328, 2.855, 19.846], [5.254, 10.217, 23.943], [1.752, 7.776, 23.895], [8.757, 4.963, 23.949], [4.911, 3.627, 16.78], [3.659, 1.998, 19.723], [7.005, 9.07, 23.523], [8.855, 6.571, 20.365], [1.755, 6.405, 22.425], [7.006, 0.037, 22.128], [3.503, 7.815, 21.94], [8.504, 1.363, 20.3], [0.064, 5.574, 14.41], [8.47, 8.818, 16.733], [1.577, 8.991, 19.776], [9.178, 5.346, 12.827], [3.981, 8.512, 16.023], [8.582, 5.118, 17.529], [0.077, 0.298, 14.419], [3.472, 3.186, 15.409], [6.521, 4.937, 16.042], [9.788, 9.38, 15.02], [0.41, 4.092, 16.679], [7.393, 1.713, 16.878], [0.736, 1.688, 15.356], [5.998, 8.377, 12.928], [7.106, 6.002, 10.233], [8.153, 9.027, 13.119], [10.376, 9.459, 17.982], [2.102, 3.733, 19.715], [2.08, 5.333, 15.084], [8.148, 6.991, 14.369], [4.795, 6.952, 11.144], [8.545, 3.337, 13.622], [7.312, 10.382, 15.125]]}, "structure_after_r2SCAN": {"cell_angstrom": [10.5, 10.5, 29.0], "elements": "O Si Si Si O O O Si O O O Si Si O Si O Si Si Si O Si O O Si O O O Si Si O O O O O Si O O Si O O Si O O O O Si O O Si O O O O Si O Si O O O Si Si O O Si O O O O O O O O O O O O O O O Hf O O O Hf O O O Hf O O Hf O Hf O O O O Hf O O O Hf O O Hf O O Hf Hf Hf O O O Hf O Hf O O O O O Hf Hf Hf Hf O O O Hf Hf O O Hf O O O Hf Hf Hf O Hf O O O O Th O Th Th Th Al O O O O Al O O O Th O O Th O O O O", "tags": "00111100000110111001000110100110001110100111110011010100111110001101111012212111111212121221211121122221122121122121221212122111122212221121222111111111111111111111111", "positions_angstrom": [[3.377, 3.662, 5.728], [4.443, 4.417, 6.712], [7.333, 6.796, 8.738], [0.318, 2.238, 16.391], [2.07, 7.67, 14.558], [0.627, 5.838, 11.547], [4.053, 10.207, 8.177], [3.452, 9.07, 7.174], [10.32, 10.194, 5.542], [0.429, 7.787, 6.825], [9.6, 4.135, 7.04], [2.065, 8.625, 13.244], [5.021, 0.156, 9.396], [0.727, 4.237, 5.084], [6.336, 0.948, 14.208], [3.55, 8.498, 12.654], [0.281, 7.329, 11.102], [1.226, 7.245, 8.173], [0.24, 4.218, 8.158], [2.889, 2.038, 12.846], [5.361, 7.169, 6.656], [0.87, 9.965, 7.997], [9.397, 2.346, 5.051], [7.794, 9.6, 9.453], [0.629, 1.397, 9.864], [4.699, 8.564, 6.27], [4.85, 0.311, 14.278], [9.644, 3.925, 5.453], [10.428, 0.563, 8.672], [0.952, 8.436, 12.109], [9.109, 10.473, 9.29], [4.219, 6.012, 6.589], [7.773, 5.666, 7.684], [6.551, 6.678, 5.664], [10.349, 2.605, 10.601], [4.763, 1.76, 9.688], [10.165, 3.824, 9.578], [0.819, 9.331, 6.496], [5.374, 4.283, 10.569], [2.749, 7.837, 8.012], [1.814, 3.294, 5.931], [8.203, 8.153, 8.808], [9.536, 0.737, 12.936], [1.91, 10.203, 13.654], [6.952, 1.276, 12.732], [2.309, 3.356, 12.128], [6.019, 4.172, 6.319], [0.948, 5.666, 8.27], [4.903, 8.426, 11.767], [6.526, 10.392, 8.826], [9.992, 1.498, 7.418], [9.229, 7.42, 11.608], [1.41, 1.772, 5.521], [4.309, 3.348, 9.745], [2.364, 9.515, 6.046], [7.235, 5.285, 6.174], [2.396, 4.584, 13.173], [0.67, 3.097, 11.904], [0.63, 7.78, 9.6], [8.466, 1.934, 12.578], [6.0, 5.67, 11.148], [4.112, 3.984, 8.237], [5.928, 7.349, 8.184], [10.37, 1.303, 5.837], [6.645, 5.509, 12.637], [8.817, 2.288, 11.034], [1.483, 3.366, 7.529], [7.521, 9.479, 11.01], [4.8, 9.666, 10.698], [4.416, 6.378, 14.827], [2.937, 3.496, 10.624], [8.346, 4.826, 5.058], [6.364, 8.073, 15.667], [3.968, 5.08, 21.699], [0.467, -0.171, 21.696], [9.471, 3.493, 18.963], [7.467, 7.607, 21.509], [5.378, 6.381, 19.822], [8.04, 6.886, 17.348], [4.137, 8.341, 19.429], [6.361, 2.196, 15.238], [3.995, 10.242, 18.738], [7.035, 2.622, 17.575], [0.468, 3.606, 23.085], [2.838, 10.377, 16.211], [9.216, 2.312, 23.456], [3.945, 4.932, 17.228], [2.218, 0.942, 21.979], [9.235, 2.286, 16.14], [5.717, 7.564, 23.464], [3.968, 3.604, 23.082], [0.675, 1.316, 17.706], [5.719, 0.941, 21.979], [2.086, 1.035, 19.801], [2.288, 6.259, 19.837], [7.851, 0.076, 17.439], [3.966, 2.353, 21.495], [7.62, 10.228, 19.37], [8.853, 8.658, 19.104], [2.222, 4.752, 23.516], [3.968, -0.174, 21.693], [9.218, 6.198, 21.996], [2.217, 2.312, 23.449], [6.019, 1.111, 19.866], [3.818, 5.053, 19.177], [9.218, 10.008, 23.513], [0.468, 5.082, 21.703], [7.45, 6.964, 19.285], [0.467, 8.861, 23.091], [1.985, 10.183, 18.07], [7.403, 4.973, 18.792], [5.718, 2.311, 23.451], [10.96, 2.357, 21.498], [6.405, 6.338, 14.567], [5.718, 4.751, 23.514], [10.967, 7.487, 19.198], [10.959, 7.608, 21.51], [9.215, 7.565, 23.471], [3.779, 7.741, 17.595], [7.466, 2.355, 21.496], [5.259, 3.581, 19.41], [9.217, 0.945, 21.981], [7.361, 3.136, 19.456], [5.72, 6.193, 21.992], [7.469, 3.604, 23.084], [6.202, 8.736, 19.307], [10.768, 6.308, 17.605], [4.26, 2.023, 17.393], [3.148, 1.389, 14.686], [3.968, 8.86, 23.088], [7.47, 5.08, 21.701], [2.219, 10.007, 23.51], [0.705, 2.61, 19.392], [5.717, 10.007, 23.51], [2.215, 7.565, 23.463], [9.22, 4.753, 23.517], [5.279, 3.528, 16.545], [4.101, 1.769, 19.285], [7.468, 8.859, 23.09], [9.313, 6.352, 19.953], [2.218, 6.194, 21.993], [7.469, -0.173, 21.696], [3.966, 7.605, 21.507], [9.039, 1.08, 19.913], [-0.019, 5.227, 14.856], [8.916, 8.716, 16.518], [2.073, 8.787, 19.56], [9.436, 5.274, 12.938], [4.247, 8.576, 15.585], [9.144, 4.887, 17.039], [0.309, 0.293, 14.053], [3.74, 3.238, 15.178], [6.795, 4.861, 15.8], [9.995, 9.415, 14.714], [0.894, 3.671, 16.811], [7.677, 1.475, 16.351], [0.993, 1.627, 15.039], [6.029, 8.412, 12.958], [7.242, 6.058, 10.165], [8.261, 8.974, 12.944], [10.949, 8.954, 17.624], [2.505, 3.482, 19.355], [2.304, 5.289, 15.24], [8.392, 7.004, 14.246], [4.967, 6.942, 11.076], [8.616, 3.252, 13.447], [7.509, 10.583, 14.939]]}, "run_times": ["melt and quench of 2 cells with the learned potential PET-MAD, 64 runs (167 atoms): 3,600 to 5,682 s each on 4 vCPUs (AMD EPYC).", "r²SCAN relaxation, 127 runs (167 atoms): 162 to 1,112 s each on 16 vCPUs (AMD EPYC, Intel Xeon).", "HSE06 single point, 4 runs (167 atoms): 688 to 862 s each on 16 vCPUs (AMD EPYC, Intel Xeon)."]}